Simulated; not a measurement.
{"formula": "Fe3TiSn2(PO4)6", "space_group": "R3", "property": "effective masses", "method": {"name": "r²SCAN+U without spin–orbit coupling or phonons, as the bare bands' conductivity masses, averaged over each edge's carriers at 300 K", "program": "The DFT code and BoltzTraP2 26.3.1"}, "notes": ["A carrier's mass is the harmonic mean over directions.", "The distance to the next band is the least at one k-point, among the states within 0.1 eV of the edge.", "The moments are held in their order, which a real crystal may have lost at 300 K. Another order, even of nearly the same energy, can halve or double a heavy mass.", "Values are capped at 50 mₑ. A heavier mass is only rough, and the interpolation's noise can make it far too light.", "These masses can depend strongly on the U, and with the same U two codes differed by a quarter in one of our tests. Real carriers in such a crystal may hop as small polarons, which are left out.", "The remaining notes are on the crystal's structure and ground state.", "In our tests on oxides, the gap in r²SCAN with a U missed measured ones by 0.5 eV on average, and was about as often too wide as too narrow.", "r²SCAN+U can choose the wrong magnetic order, or give one to a crystal that really has none."], "caution": "Some of these results are doubtful; see the notes after them.", "values": {"electron_mass_mₑ": 29, "electron_masses_by_direction_mₑ": {"in the ab plane": 21, "along c": "over 50"}, "electron_density_of_states_mass_mₑ": 7.4, "effective_density_of_conduction_states_at_300_K_per_cm3": 5.1e+20, "distance_to_the_next_conduction_band_of_its_spin_eV": 1.09, "hole_mass_mₑ": "over 50", "hole_masses_by_direction_mₑ": {"in the ab plane": "over 50", "along c": "over 50"}, "hole_density_of_states_mass_mₑ": 10, "effective_density_of_valence_states_at_300_K_per_cm3": 8.5e+20, "distance_to_the_next_valence_band_of_its_spin_eV": 0.41}, "structure": {"cell": {"a": 8.529, "c": 22.103}, "sites": [["Fe", "3a", 0, 0, 0], ["Fe", "3a", 0, 0, 0.197], ["Fe", "3a", 0, 0, 0.4968], ["Ti", "3a", 0, 0, 0.7015], ["Sn", "3a", 0, 0, 0.3489], ["Sn", "3a", 0, 0, 0.8607], ["P", "9b", 0.0449, 0.3756, 0.2642], ["P", "9b", 0.04, 0.662, 0.7617], ["O", "9b", -0.0006, 0.1989, 0.5385], ["O", "9b", 0.0524, 0.8351, 0.0404], ["O", "9b", 0.045, 0.8433, 0.7535], ["O", "9b", 0.0052, 0.1769, 0.2659], ["O", "9b", 0.1371, 0.6733, 0.8208], ["O", "9b", 0.1613, 0.4672, 0.3195], ["O", "9b", 0.1789, 0.4699, 0.6013], ["O", "9b", 0.1561, 0.6597, 0.0965]], "relaxed_in": "r²SCAN+U (U = 2.5 eV on Fe and 1.4 eV on Ti)", "starting_structure": "a calculated one from the Materials Project"}, "ground_state": {"method": "r²SCAN+U", "program": "dft", "energy_above_hull_meV_per_atom": 79, "magnetic_order": "antiferromagnetic"}, "notes_on_the_results": {"notes": ["Electrons: 20.6 mₑ in the ab plane and 160 along c, with a harmonic mean of 29.0. Their density-of-states mass, with all bands and valleys, is 7.40 mₑ. At the edge's own wavevector, the next band of its spin lies 1.14 eV higher. Among the states within 0.1 eV of the edge, that vertical distance falls to about 1.09 eV.", "Holes: 100 mₑ in the ab plane and 51 along c, with a harmonic mean of 76. Their density-of-states mass, with all bands and valleys, is 10.5 mₑ. At the edge's own wavevector, the next band of its spin lies 0.44 eV lower. Among the states within 0.1 eV of the edge, that vertical distance falls to about 0.41 eV.", "The gap of these bands, 0.61 eV, is well under HSE06's, 1.31, but HSE06 can overstate the gaps of such compounds, so either may be the nearer.", "The magnetic cell is twice as large as the crystal's primitive cell. That folds the bands, so the next band can be the same one, brought from another wavevector."], "on_the_method": {"known_error": "We have no test on magnets or on bands as narrow as its electrons' and holes', whose masses depend strongly on the functional and the U, and whose real carriers often hop as small polarons."}}, "run_times": {"this_property": ["r²SCAN+U single point with band energies, 6 runs (72 atoms, 49 k-points, spin-polarised): from 69 s (bands at 12 k-points) to 10 min (bands at 160 k-points) on 16 vCPUs (AMD EPYC), summing to 42 min.", "BoltzTraP2, band interpolation and Boltzmann transport (72 atoms, 8 bands, 15 irreducible k-points): 3 s on 4 vCPUs (AMD EPYC).", "Together these used 11 vCPU-hours."]}}